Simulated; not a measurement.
{"formula": "Ca3Mg2Ag6", "space_group": "Im-3m", "property": "optical response and colour of a metal", "method": {"name": "r²SCAN", "program": "dft", "known_error": "In our tests on 21 metals, its reflectance near 633 nm missed the measured one by 4 percentage points in the median, but by 19 to 28 in copper, TiN and AuAl₂, and in an earlier test by 38 in VN."}, "notes": ["The spectrum is that of independent particles, without local fields or spin–orbit coupling. The free electrons' damping isn't calculated, but taken as 0.1 eV. The transitions between bands are smeared by 0.1 eV, and their lifetimes, which would smooth peaks and dips, are left out.", "A reflectance is a flat surface's at normal incidence, and the colour is that of its mirror reflection in daylight. They and ε are means over polarisations. The film is free-standing and has that mean ε, and the sunlight is AM1.5G. The sphere is far smaller than the wavelength, and a value for a range is a mean over photon energy.", "r²SCAN puts the filled d bands of Ag too high, so any transitions from them begin too low, in a true metal by some tenths of an eV.", "The lowest plasmon is taken as the first energy at which ε₁ rises through zero with an ε₂ under 2, or under 5 if that zero is sharp. The strongest peak of energy loss can lie far higher. Over 8 eV ε₁ often grazes zero, so the plasmon can be many eV wide, and another zero could have counted. Its energy hasn't been tested against measurement."], "structure": {"cell": {"a": 10.035}, "sites": [["Ca", "12e", 0.2884, 0, 0], ["Mg", "8c", 0.25, 0.25, 0.25], ["Ag", "24h", 0, 0.3322, 0.3322]], "relaxed_in": "r²SCAN", "starting_structure": "a calculated one from the Alexandria database"}, "values": {"unscreened_plasma_energy_of_free_electrons_eV": 4.39, "lowest_plasmon_eV": 8.84, "interband_onset_eV": null, "reflectance_percent": {"450 nm": 72, "550 nm": 74, "633 nm": 80, "650 nm": 81}, "permittivity_at_633_nm": {"ε1": -13, "ε2": 6.4}, "interband_ε2": {"0.5 eV": 107, "0.75 eV": 45, "1 eV": 24, "1.25 eV": 15, "1.5 eV": 9.5, "2 eV": 6.0, "3 eV": 2.9, "5 eV": 3.5}, "plasmonic_quality_−ε1/ε2_at_633_nm": 2.0, "colour_CIELAB": {"L*": 89, "a*": 2, "b*": 3, "C*": 4}, "sunlight_absorbed_by_an_opaque_piece_percent": 19, "daylight_through_a_10_nm_film_percent": 46, "absorption_of_a_small_sphere_in_water_um2_per_um3": {"400 to 700 nm": 38, "700 to 1350 nm": 2.7}, "mean_interband_ε2_from_800_to_2500_nm": 33}, "ground_state": {"method": "r²SCAN", "program": "dft", "energy_above_hull_meV_per_atom": 37, "magnetic_order": "none"}, "notes_on_the_results": {"notes": ["The mean ε₁ first rises through zero at 4.28 eV, but with an ε₂ of 2.2 that is too damped to count as a plasmon. With such a loss a zero counts only if its width is under a fifth of its energy, and this one's width is 1.44 eV. The lowest zero that is sharp, or has little loss, is the plasmon at 8.84 eV.", "Up to 8 eV, the mean ε₂ of the transitions between bands has a local peak of 3.6 at 4.9 eV. It is already over 1 at 0.3 eV, the lowest energy that is looked at, so no onset is given. A clear window, in which it stays under 1 just above the plasmon, is looked for only where the plasmon lies under 5 eV.", "Between 0.5 and 5 eV, a small sphere of it in water absorbs with its most prominent peak at 3.49 eV, where its cross-section for each volume is 164 μm² per μm³ and ε is −3.0 + 2.2i. The sphere's plasmon needs ε₁ near −3.5 and a small ε₂."]}, "run_times": {"this_property": ["r²SCAN single point with independent-particle optics (22 atoms, 5×5×5 k-mesh, 336 bands, k·p interpolation between the k-points): 4.5 min on 4 vCPUs (Intel Xeon)."]}}